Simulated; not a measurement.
{"formula": "MnFe", "space_group": "Pmmn", "property": "magnetic ground state among collinear orders", "method": {"name": "r²SCAN", "program": "dft", "known_error": "On metals of V to Ni other than oxides and halides in our tests, it told rightly whether a magnet has a net moment or is an antiferromagnet in 82 of 96, made strong magnets' net moments 14% too large on average, and gave moments to 13 of 22 that have no magnetic order. Its competing phases and elements may have used one too. Put on one zero, their energies agreed within 0.13 meV per atom in nine of ten, but about one magnetic run in fifty ended in another state."}, "notes": ["The moments are spins alone, and a site's is that within a sphere whose radius is about 0.4 of its atom's shortest bond.", "r²SCAN puts the magnetic metals Cr, Fe and Co too low in energy beside many of their compounds, so one that has been made can seem unstable, most of all where that element is among its competing phases.", "r²SCAN can give a metal moments that are too large, or that the real one lacks, and can choose the wrong order.", "r²SCAN's large moments on Mn made several metals' volumes over 5% too large in our tests."], "caution": "Some of these results are doubtful; see the notes after them.", "structure": {"origin_choice": 2, "cell": {"a": 3.023, "b": 3.972, "c": 4.189}, "sites": [["Mn", "2a", 0.25, 0.25, 0.0199], ["Fe", "2b", 0.25, 0.75, 0.4942]], "relaxed_in": "r²SCAN", "starting_structure": "a calculated one from the Open Quantum Materials Database"}, "values": {"magnetic_order": "antiferromagnetic", "kind_of_order_is_decided_in_this_method": true, "net_moment_μB_per_formula_unit": 0.0, "site_moments_μB": {"Mn": [3.31, -3.31], "Fe": [2.76, -2.76]}}, "ground_state": {"method": "r²SCAN", "program": "dft", "energy_above_hull_meV_per_atom": 48}, "notes_on_the_results": {"notes": ["By their coarse meshes of k-points, the list's energies can be several meV off.", "The crystal's relaxation began in space group P-6m2 with 2 atoms in the primitive cell, and didn't keep that symmetry.", "Spins are opposed in all of the Mn–Mn pairs at 2.50 Å and in all of the Fe–Mn pairs at 2.54 Å.", "This is the lowest state found from 24 collinear starts. The list's distances and energies, per Mn or Fe atom, are from rougher runs with fewer k-points, on one structure from earlier in the search, far from the final one. With the two compared states relaxed and with the full k-points, this state lies 128 meV per Mn or Fe atom below parallel spins. The order that is lowest in the list ends 116 meV per Mn or Fe atom above this one. The list leaves out further states, from +55 up.", "This order ends lower than in the list, after a relaxation that strains the crystal by up to 15.7% and shifts atoms by up to 0.40 Å."]}}